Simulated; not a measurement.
{"material": "HfO2 with Al on 6.25% of the cation sites, compensating vacancies on 1.56% of the O sites and uncompensated vacancies on 1.56% of the O sites, stress-free", "wanted": "its permittivity, stiffness and piezoelectric constants", "series": ["HfO2 with 2 Al on cation sites, 1 anion vacancy and n uncompensated anion vacancies, in a cell of 32 formula units, stress-free: the number n changes", "Fluorite oxides with 2 Al on cation sites, 1 anion vacancy and 1 uncompensated anion vacancy, in a cell of 32 formula units, stress-free: the host changes", "HfO2 with 2 X on cation sites, 1 anion vacancy and 1 uncompensated anion vacancy, in a cell of 32 formula units, stress-free: the element X changes"], "method": "Plane-wave PAW DFT in our DFT code, at 0 K, in a neutral periodic cell of 32 formula units, Hf30Al2O62, with a smooth cutoff centred at 570 eV (510 in HSE06). Structures were searched with the learned potential PET-MAD, and relaxed on the forces of r²SCAN+rVV10. The cations are in one fixed quasi-random arrangement. Vacancies and guest anions are on the lowest sites that a search of each stress-free phase found. The search for the tetragonal phase leans against forms in which Hf and Zr lose their eighth bond, so such a form can lie lower. The cell's edges are relaxed and its angles held, but for the monoclinic one. Values in r²SCAN, PBEsol, LDA and HSE06 are each relaxed again in that functional, on its own lattice. Gaps are between the last filled and the first empty level on four k-points that include Γ, after a search for lower electronic states. Optical permittivities and Born charges are by perturbation theory, on k-points that our DFT code refines. The ions' harmonic response, the stiffness and the Berry phases are by finite differences on the k-point (¼, ¼, ¼), and in HSE06 on those four points.", "definitions": "Permittivities are relative and at fixed strain, stiffnesses are at fixed field, and piezoelectric constants are the proper ones. All are those of one domain, with no part from moving walls, hopping defects or a change of phase. Axes 1, 2 and 3 are x, y and z, which lie along or near each cell's a, b and c. In the polar phase a is the long axis, and c points along the polarisation as counted from the fluorite structure. The tetragonal phase has a cell like the fluorite's, and its fourfold axis is that of its largest shift, which is usually a. d33f is along c, with the plane across it clamped. A mean is a third of the trace. The effective polar frequency is that at which one vibration with all the Born charges' strength would give the ions' part of the permittivity. The shifts are means along axis 3, for a field or a strain along it, and linearity is tested only there. Coordinations are Hoppe's effective ones.", "known_errors": ["Mean errors of r²SCAN+rVV10 against measurements at room temperature, with marks that were set beforehand: monoclinic and polar fluorites' static permittivity, 17% on 4 values (mark 25%); bulk yttria-stabilised zirconia's static permittivity, 21% on 4 values (mark 20%) and 44% on 1 change with doping, which misses; doped tetragonal and cubic films' static permittivity, 41% on 6 values (mark 25%), which misses; yttria-stabilised zirconia's optical permittivity, 9% on 1 value (mark 10%).", "For HfO2 and its alloys alone, the sizes were off by these amounts: static permittivity −31 to +145% (8 values).", "For ZrO2 and its alloys alone, the sizes were off by these amounts: static permittivity −11 to +27% (6 values); optical permittivity +9% (1 value).", "Laboratories differ by up to about half on these permittivities. Stiffnesses, piezoelectric constants, strained films and uncompensated vacancies weren't checked against measurements.", "Against denser k-meshes, in one or two doped cells, the semilocal permittivities, stiffnesses and e33 moved by 0.2% at most, and the shears' e by under 2%, but the one k-point splits tetragonal HfO2's two equal principal values by up to 6%.", "In 16 polar cells VASP, along our DFT code's patterns of shifts, differed on average by 2.9% in the ions' part of ε33, 3.7% in e33 and 0.6% in C33.", "In 3 doped hafnias, the standard deviation between two or three quasi-random arrangements was 0 to 2% in the monoclinic phase's mean static permittivity, 1 to 5% in the polar one's, 18 to 39% in the tetragonal one's and 7 to 43% in e33.", "In 5 doped zirconias, the standard deviation between two or three quasi-random arrangements was 0 to 1% in the monoclinic phase's mean static permittivity, 1 to 10% in the polar one's, 2 to 7% in the tetragonal one's and 3 to 32% in e33."], "doubts": ["Some of these results are doubtful; see the notes after them."], "phases": {"polar orthorhombic (Pca2₁)": {"mean_static_permittivity": {"r²SCAN+rVV10": 22.4, "r²SCAN": 22.9, "PBEsol": 23.5, "LDA": 22.0, "HSE06": 21.8}, "static_permittivity_11_22_33": {"r²SCAN+rVV10": [19.5, 22.8, 24.7], "r²SCAN": [19.8, 23.8, 25.0], "PBEsol": [20.7, 24.6, 25.3], "LDA": [19.5, 23.3, 23.3], "HSE06": [18.8, 22.7, 23.8]}, "mean_optical_permittivity": {"r²SCAN+rVV10": 4.82, "r²SCAN": 4.78, "PBEsol": 5.27, "LDA": 5.31, "HSE06": 4.48}, "e33_C_per_m2": {"r²SCAN+rVV10": -1.51, "r²SCAN": -1.41, "PBEsol": -1.35, "LDA": -1.26, "HSE06": -1.29}, "e31_C_per_m2": {"r²SCAN+rVV10": -1.87, "r²SCAN": -2.14, "PBEsol": -1.71, "LDA": -1.08, "HSE06": -1.96}, "e32_C_per_m2": {"r²SCAN+rVV10": -1.4, "r²SCAN": -1.42, "PBEsol": -1.31, "LDA": -1.17, "HSE06": -1.31}, "e15_C_per_m2": {"r²SCAN+rVV10": -0.45, "r²SCAN": -0.51, "PBEsol": -0.39, "LDA": -0.17, "HSE06": -0.43}, "e24_C_per_m2": {"r²SCAN+rVV10": 0.72, "r²SCAN": 0.77, "PBEsol": 0.78, "LDA": 0.86, "HSE06": 0.7}, "d33_pm_per_V": {"r²SCAN+rVV10": -2.7, "r²SCAN": -2.3, "PBEsol": -2.3, "LDA": -2.2, "HSE06": -1.9}, "d31_pm_per_V": {"r²SCAN+rVV10": -5.1, "r²SCAN": -6.5, "PBEsol": -4.2, "LDA": -1.5, "HSE06": -5.6}, "d32_pm_per_V": {"r²SCAN+rVV10": -1.0, "r²SCAN": -0.9, "PBEsol": -1.2, "LDA": -1.6, "HSE06": -1.0}, "d15_pm_per_V": {"r²SCAN+rVV10": -7.8, "r²SCAN": -9.5, "PBEsol": -6.2, "LDA": -2.2, "HSE06": -7.5}, "d24_pm_per_V": {"r²SCAN+rVV10": 9.1, "r²SCAN": 10.2, "PBEsol": 10.5, "LDA": 10.6, "HSE06": 8.7}, "d33f_pm_per_V": {"r²SCAN+rVV10": -4.23, "r²SCAN": -4.01, "PBEsol": -3.8, "LDA": -3.19, "HSE06": -3.44}, "C11_C22_C33_GPa": {"r²SCAN+rVV10": [350, 397, 396], "r²SCAN": [327, 391, 394], "PBEsol": [344, 378, 380], "LDA": [388, 401, 401], "HSE06": [326, 396, 400]}, "C23_C13_C12_GPa": {"r²SCAN+rVV10": [132, 102, 138], "r²SCAN": [129, 92, 126], "PBEsol": [129, 106, 137], "LDA": [141, 128, 159], "HSE06": [129, 91, 124]}, "C44_C55_C66_GPa": {"r²SCAN+rVV10": [79, 69, 117], "r²SCAN": [77, 61, 109], "PBEsol": [74, 68, 112], "LDA": [81, 82, 124], "HSE06": [81, 62, 109]}, "Hill_bulk_and_shear_moduli_GPa": {"r²SCAN+rVV10": [206, 99], "r²SCAN": [196, 95], "PBEsol": [203, 96], "LDA": [227, 105], "HSE06": [198, 97]}, "gap_eV": {"r²SCAN+rVV10": 1.83, "r²SCAN": 1.86, "PBEsol": 1.48, "LDA": 1.41, "HSE06": 2.5}, "lattice_constants_A": {"r²SCAN+rVV10": [5.212, 4.992, 5.02], "r²SCAN": [5.232, 5.004, 5.035], "PBEsol": [5.209, 4.992, 5.019], "LDA": [5.16, 4.952, 4.974], "HSE06": [5.231, 5.008, 5.038]}, "what_explains_them_in_r²SCAN+rVV10": {"volume_per_cation_site_A3": 32.66, "density_g_per_cm3": 10.171, "by_element": {"Al": {"coordination": 5.1, "bond_A": 1.905, "bader_charge_e": 2.59, "mean_born_charge_e": 3.36, "shift_against_O_pm_per_MV_per_cm": 1.21, "shift_against_O_pm_per_percent_of_strain": -2.45}, "Hf": {"coordination": 6.5, "bond_A": 2.124, "bader_charge_e": 2.69, "mean_born_charge_e": 5.1, "shift_against_O_pm_per_MV_per_cm": 0.81, "shift_against_O_pm_per_percent_of_strain": -0.97}, "O": {"coordination": 3.3, "bond_A": 2.107, "bader_charge_e": -1.38, "mean_born_charge_e": -2.58}}, "largest_shear_stress_that_the_held_shape_leaves_GPa": 0.9, "anions'_mean_polar_shift_A": 0.259, "vacancies'_and_guest_anions'_sites": [{"what": "anion vacancy", "bonded_sites": ["Al", "Hf", "Hf"], "nearest_dopant_A": 2.1, "nearest_vacancy_A": 4.2}, {"what": "anion vacancy", "bonded_sites": ["Al", "Hf", "Hf", "Hf"], "nearest_dopant_A": 2.2, "nearest_vacancy_A": 4.2}], "effective_polar_frequency_per_cm": 298, "ions'_part_of_the_permittivity_33": {"linear": 19.9, "between fields of ±1 MV/cm": 19.9}, "with_the_ions_clamped": {"e33_C_per_m2": 0.56, "C33_GPa": 452}, "ions'_part_of_e33_C_per_m2": {"linear": -2.07, "between strains of ±0.5%": -2.06}}}, "tetragonal (P4₂/nmc)": {"mean_static_permittivity": {"r²SCAN+rVV10": 27.8, "r²SCAN": 28.6, "PBEsol": 29.3, "LDA": 27.4, "HSE06": 27.7}, "static_permittivity's_principal_values": {"r²SCAN+rVV10": [20.3, 29.8, 33.4], "r²SCAN": [20.5, 30.8, 34.5], "PBEsol": [21.9, 31.6, 34.5], "LDA": [21.1, 29.6, 31.6], "HSE06": [20.3, 29.6, 33.1]}, "mean_optical_permittivity": {"r²SCAN+rVV10": 4.79, "r²SCAN": 4.76, "PBEsol": 5.22, "LDA": 5.26, "HSE06": 4.47}, "gap_eV": {"r²SCAN+rVV10": 1.89, "r²SCAN": 1.95, "PBEsol": 1.55, "LDA": 1.43, "HSE06": 2.62}, "lattice_constants_A": {"r²SCAN+rVV10": [5.152, 5.044, 5.043], "r²SCAN": [5.174, 5.055, 5.054], "PBEsol": [5.147, 5.045, 5.042], "LDA": [5.092, 5.004, 5.001], "HSE06": [5.172, 5.056, 5.056]}, "share_of_Hf_and_Zr_with_eight_bonds_of_those_that_vacancies_allow": {"r²SCAN+rVV10": 0.44, "r²SCAN": 0.44, "PBEsol": 0.44, "LDA": 0.44, "HSE06": 0.44}, "no_value": {"r²SCAN+rVV10": "It's unstable against some strain, so nothing that rests on its stiffness is given."}, "what_explains_them_in_r²SCAN+rVV10": {"volume_per_cation_site_A3": 32.77, "density_g_per_cm3": 10.137, "by_element": {"Al": {"coordination": 4.0, "bond_A": 1.795, "bader_charge_e": 2.58, "mean_born_charge_e": 3.1, "shift_against_O_pm_per_MV_per_cm": 0.71}, "Hf": {"coordination": 6.5, "bond_A": 2.129, "bader_charge_e": 2.69, "mean_born_charge_e": 5.13, "shift_against_O_pm_per_MV_per_cm": 1.02}, "O": {"coordination": 3.2, "bond_A": 2.101, "bader_charge_e": -1.39, "mean_born_charge_e": -2.58}}, "largest_shear_stress_that_the_held_shape_leaves_GPa": 1.0, "anions'_mean_tetragonal_shift_along_a_b_c_A": [0.3, 0.02, 0.04], "vacancies'_and_guest_anions'_sites": [{"what": "anion vacancy", "bonded_sites": ["Al", "Hf", "Hf", "Hf"], "nearest_dopant_A": 2.1, "nearest_vacancy_A": 4.4}, {"what": "anion vacancy", "bonded_sites": ["Hf", "Hf", "Hf", "Hf"], "nearest_dopant_A": 4.5, "nearest_vacancy_A": 4.4}], "effective_polar_frequency_per_cm": 259, "ions'_part_of_the_permittivity_33": {"linear": 25.1, "between fields of ±1 MV/cm": 25.2}}}, "monoclinic (P2₁/c)": {"mean_static_permittivity": {"r²SCAN+rVV10": 17.1, "r²SCAN": 17.3, "PBEsol": 18.0, "LDA": 17.4, "HSE06": 16.7}, "static_permittivity's_principal_values": {"r²SCAN+rVV10": [14.4, 17.6, 19.3], "r²SCAN": [14.6, 17.8, 19.6], "PBEsol": [15.1, 18.4, 20.4], "LDA": [14.6, 18.0, 19.6], "HSE06": [14.4, 17.1, 18.8]}, "mean_optical_permittivity": {"r²SCAN+rVV10": 4.62, "r²SCAN": 4.59, "PBEsol": 5.0, "LDA": 5.04, "HSE06": 4.3}, "Hill_bulk_and_shear_moduli_GPa": {"r²SCAN+rVV10": [192, 94]}, "gap_eV": {"r²SCAN+rVV10": 2.32, "r²SCAN": 2.33, "PBEsol": 1.97, "LDA": 1.91, "HSE06": 2.98}, "lattice_constants_A": {"r²SCAN+rVV10": [5.264, 5.09, 5.134], "r²SCAN": [5.292, 5.11, 5.136], "PBEsol": [5.265, 5.091, 5.134], "LDA": [5.208, 5.042, 5.098], "HSE06": [5.295, 5.12, 5.133]}, "what_explains_them_in_r²SCAN+rVV10": {"angles_deg": [90.0, 90.0, 99.2], "volume_per_cation_site_A3": 33.94, "density_g_per_cm3": 9.786, "by_element": {"Al": {"coordination": 5.2, "bond_A": 1.925, "bader_charge_e": 2.59, "mean_born_charge_e": 3.37, "shift_against_O_pm_per_MV_per_cm": 0.6}, "Hf": {"coordination": 6.5, "bond_A": 2.116, "bader_charge_e": 2.68, "mean_born_charge_e": 5.03, "shift_against_O_pm_per_MV_per_cm": 0.49}, "O": {"coordination": 3.3, "bond_A": 2.105, "bader_charge_e": -1.38, "mean_born_charge_e": -2.54}}, "largest_shear_stress_that_the_held_shape_leaves_GPa": 0.8, "vacancies'_and_guest_anions'_sites": [{"what": "anion vacancy", "bonded_sites": ["Al", "Hf", "Hf"], "nearest_dopant_A": 2.1, "nearest_vacancy_A": 4.2}, {"what": "anion vacancy", "bonded_sites": ["Hf", "Hf", "Hf", "Hf"], "nearest_dopant_A": 5.9, "nearest_vacancy_A": 4.2}], "effective_polar_frequency_per_cm": 348, "ions'_part_of_the_permittivity_33": {"linear": 12.9, "between fields of ±1 MV/cm": 12.9}}}}, "changes": {"from": "HfO2 with Al on 6.25% of the cation sites and compensating vacancies on 1.56% of the O sites, stress-free", "the polar phase's mean static permittivity": {"r²SCAN+rVV10": -0.7, "r²SCAN": -0.4, "PBEsol": -0.9, "LDA": -1.2, "HSE06": -0.6, "methods_agree_on_the_sign": "yes"}, "the polar phase's e33, in C/m²": {"r²SCAN+rVV10": -0.04, "r²SCAN": -0.19, "PBEsol": 0.1, "LDA": 0.08, "HSE06": -0.09, "methods_agree_on_the_sign": "no"}, "the polar phase's d33 with its plane clamped, in pm/V": {"r²SCAN+rVV10": -0.11, "r²SCAN": -0.84, "PBEsol": 0.49, "LDA": 0.22, "HSE06": -0.4, "methods_agree_on_the_sign": "no"}, "the tetragonal phase's mean static permittivity": {"r²SCAN+rVV10": -0.9, "r²SCAN": -1.2, "PBEsol": -1.7, "LDA": -1.5, "HSE06": -1.3, "methods_agree_on_the_sign": "yes", "note": "In at least one method the other case's tetragonal cell is far from its pure phase."}, "the monoclinic phase's mean static permittivity": {"r²SCAN+rVV10": 0.1, "r²SCAN": 0.0, "PBEsol": 0.2, "LDA": 0.2, "HSE06": 0.0, "methods_agree_on_the_sign": "too close to tell"}}, "r²SCAN+rVV10_structure_of_the_polar_phase": {"cell_A": [[10.424, 0.0, 0.0], [0.0, 9.985, 0.0], [0.0, 0.0, 10.04]], "fractional_positions": {"Al": "0.0047 0.9949 0.9937; 0.7823 0.5049 0.7340", "Hf": "0.9849 0.9934 0.4977; 0.0147 0.7612 0.7520; 0.0144 0.7652 0.2395; 0.9750 0.4921 0.9937; 0.9861 0.4938 0.5006; 0.0060 0.2527 0.7518; 0.0155 0.2573 0.2493; 0.7679 0.9900 0.7548; 0.7602 0.9898 0.2555; 0.7341 0.7507 0.9879; 0.7348 0.7574 0.5004; 0.7700 0.4908 0.2541; 0.7197 0.2710 0.9867; 0.7351 0.2665 0.5142; 0.4875 0.9878 0.0017; 0.4851 0.9928 0.5038; 0.5175 0.7507 0.7490; 0.5181 0.7539 0.2491; 0.4812 0.4852 0.0009; 0.4843 0.4912 0.5061; 0.5107 0.2607 0.7563; 0.5207 0.2585 0.2570; 0.2660 0.9890 0.7534; 0.2678 0.9908 0.2509; 0.2351 0.7567 0.0012; 0.2329 0.7590 0.4988; 0.2607 0.4906 0.7503; 0.2654 0.4891 0.2514; 0.2276 0.2530 0.0013; 0.2342 0.2588 0.5028", "O": "0.8645 0.8477 0.8670; 0.8846 0.8595 0.6202; 0.8637 0.8537 0.3676; 0.8951 0.9089 0.1124; 0.9320 0.5905 0.8129; 0.8157 0.5908 0.5707; 0.9354 0.5926 0.3198; 0.8208 0.6000 0.0820; 0.8386 0.3793 0.8683; 0.8848 0.3634 0.6288; 0.8686 0.3554 0.3778; 0.8788 0.3498 0.1209; 0.9213 0.0976 0.8590; 0.8247 0.1003 0.5879; 0.9273 0.0933 0.3230; 0.6163 0.8892 0.8725; 0.6358 0.8961 0.6253; 0.6168 0.8958 0.3739; 0.6431 0.8857 0.1229; 0.6836 0.6403 0.8172; 0.5644 0.6644 0.5652; 0.6833 0.6581 0.3213; 0.5634 0.6582 0.0648; 0.6390 0.4031 0.6505; 0.6195 0.3961 0.3836; 0.6302 0.4006 0.1240; 0.6763 0.1589 0.8234; 0.5678 0.1648 0.5729; 0.6866 0.1609 0.3316; 0.5949 0.1415 0.0871; 0.3679 0.8511 0.8763; 0.3842 0.8539 0.6269; 0.3678 0.8553 0.3758; 0.3896 0.8548 0.1255; 0.4351 0.5805 0.8161; 0.3146 0.5890 0.5692; 0.4332 0.5870 0.3205; 0.3132 0.5844 0.0691; 0.3579 0.3541 0.8763; 0.3816 0.3558 0.6271; 0.3693 0.3535 0.3782; 0.3840 0.3481 0.1273; 0.4321 0.0891 0.8259; 0.3179 0.0898 0.5733; 0.4355 0.0907 0.3226; 0.3235 0.0903 0.0711; 0.1123 0.9009 0.8816; 0.1342 0.8966 0.6259; 0.1145 0.8954 0.3739; 0.1441 0.8890 0.1268; 0.1836 0.6625 0.8191; 0.0666 0.6628 0.5696; 0.1816 0.6622 0.3146; 0.0607 0.6630 0.0623; 0.1043 0.3882 0.8744; 0.1319 0.3936 0.6258; 0.1185 0.3947 0.3752; 0.1304 0.3918 0.1236; 0.1783 0.1579 0.8196; 0.0663 0.1590 0.5752; 0.1823 0.1586 0.3235; 0.0638 0.1458 0.0748"}}, "notes_on_the_results": {"doubts": ["In every method the tetragonal cell has distorted with the cell's own period, and only 44% of the Hf and Zr that could have eight bonds keep them. That can halve its permittivity.", "In r²SCAN+rVV10 the tetragonal cell would deform if it were wholly free, so its permittivity is only that of a held cell. The other methods weren't tested for that."]}, "run_times": ["one phase's search with PET-MAD, and its r²SCAN+rVV10 relaxations in our DFT code, 6 runs (95 atoms): 929 to 3,244 s each on 4 vCPUs (AMD EPYC).", "r²SCAN+rVV10 single points in our DFT code with a vacancy on each distinct site, and relaxations with steps from PET-MAD, 3 runs (94 atoms): 1,805 to 2,718 s each on 8 vCPUs (AMD EPYC).", "r²SCAN+rVV10 relaxations and responses to fields and strains, for 3 phases, in our DFT code (94 atoms): 262 s on one H200.", "the phases relaxed again in r²SCAN, in our DFT code, with steps from PET-MAD (94 atoms): 398 s on 8 vCPUs (AMD EPYC).", "r²SCAN relaxations and responses to fields and strains, for 3 phases, in our DFT code (94 atoms): 125 s on one H200.", "the phases relaxed again in PBEsol, in our DFT code, with steps from PET-MAD (94 atoms): 259 s on 8 vCPUs (AMD EPYC).", "PBEsol relaxations and responses to fields and strains, for 3 phases, in our DFT code (94 atoms): 106 s on one H200.", "the phases relaxed again in LDA, in our DFT code, with steps from PET-MAD (94 atoms): 286 s on 8 vCPUs (AMD EPYC).", "LDA relaxations and responses to fields and strains, for 3 phases, in our DFT code (94 atoms): 94 s on one H200.", "HSE06 relaxations and responses to fields and strains, for 3 phases, in our DFT code (94 atoms): 534 s on one H200."]}